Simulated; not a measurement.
{"film": "amorphous In–Ga–Zn oxide (In:Ga:Zn = 3:1:1)", "defect": "a proton", "series": "Protons in whole cells of amorphous In–Ga–Zn oxides, from film to film", "method": "Plane-wave PAW DFT in our DFT code, at the one k-point (¼, ¼, ¼) and at the film's own fixed lattice. r²SCAN found the structures, with the middle of a smooth cutoff at 330 eV in the searches and then at 540 eV. HSE06, DD-PBE0 and HISS are single points at those structures, at 510 eV. DD-PBE0 has 1/ε∞ = 0.26 of exact exchange, by the film's calculated ε∞, and HISS is a double range-separated hybrid. An even number of electrons was relaxed without spin, and then tested for a lower magnetic state in r²SCAN, but not in the hybrids. \"HSE06, relaxed\" has each structure converged again in HSE06. The search alone was at the k-point (½, ½, ½). A site is named by the metals about its O in the perfect film. The proton was relaxed from three starts on every O, and from more on the lower ones, with no anneal of the film. The hydride was relaxed in holes throughout the cell, and again about the lowest. A minimum or a hop wasn't kept if its atoms that move over 0.5 Å are 20 or more, and form a chain across the cell, and so join their own images. A glass can relax for good when it's disturbed. So at low or limiting minima the defect was undone and the film relaxed, and any gain of over 0.05 eV was added back there, and at each minimum that is nearer to that film than to the first. That test can miss a gain, so a low site may still owe some of its depth to one. It can also find a gain that a form hadn't taken, which puts that form too high. At −1, H was also searched throughout the cell as a hydroxyl beside two electrons that metals trap, mostly by drawing two metals together as the O between them made way. That search was at (¼, ¼, ¼), and passed over any form whose undoing left the glass itself lower. Each such form has its own correction for images. It had no hops, so how fast it arises is unknown. The table's energies are r²SCAN single points at 540 eV on the search's structures. An O's lowest minimum may also be one that the search for hops came upon, and the low sites were searched hardest. The cell's lowest were relaxed again at 540 eV. A linear fit of ours, of the hybrids' energies to interatomic distances, then picked any further minima of charge +1 that a hybrid might put under the lowest, and up to three of those were converged too. One was passed over if it lay in another relaxed film, or if its own or a neighbour's undoing showed a gain in r²SCAN, or by that fit one of over half its depth in a hybrid. No value is the fit's. A formation energy has the Fermi level at the same method's conduction edge, with the atoms at rest, counts O from ½O₂ and H from ½H₂, and has Kumagai and Oba's correction for a charge's images, as the mean over the cell's converged structures at that charge. The level is the Fermi level at which the lowest forms that were found at the two charges tie, wherever they lie in the cell. It's counted from that edge, so one in the gap is negative. Lengths, charges and harmonic wavenumbers are r²SCAN's. In, Ga and Zn count as bonded to O within 2.65, 2.35 and 2.5 Å, and to H within 2.45, 2.2 and 2.25. A bond to O is broken or made if it passes that by 0.15 Å on both sides.", "film's_making": "The film is modelled by 8 cubic, periodic and stoichiometric cells of 168 atoms, with no surface and no hydrogen of their own. A learned potential cooled each from a melt, at 10 K/ps from 1,900 to 700 K, at no pressure. r²SCAN relaxed the cells to zero pressure, though a cube keeps a shear stress of about 1 GPa, and aged them: it put a vacancy (neutral, and +2) or a proton at each O, or a hydride beside each metal atom, relaxed, undid that and relaxed again, and kept any form that was over 0.04 eV lower with no O–O or metal–metal bond. A wider search can still find lower ones. A sputtered or ALD film isn't made so, and its structure may differ.", "known_errors": "In six cells of different compositions, r²SCAN's search for the proton went on with more starts at every O and about 70% more hops, which lowered the lowest site in one, by 0.06 eV. An anneal by a learned potential, of 32 ps at up to 900 K, then led to a deeper site in two, by 0.12 and 0.18 eV (9 and 15% of the long-range barrier), or in all six, by up to 0.5, if changes that span the cell count. None of those cells was of lowered density. Some of a site's depth in a hybrid may be a gain of the film's that r²SCAN lacks. The remaining tests were of defects at single sites in such films. Forms in five compositions were relaxed again in cells eight times as large, in r²SCAN at the lower cutoff and with no new search. Some bare vacancies then gave their electrons to the band, and fell by 0.4 to 1.5 eV (30% of r²SCAN's gap or more), so the small cell can hold forms that a film wouldn't. They were all three neutral ones whose filled level lay within 0.3 eV of the conduction edge, three of 13 from there to 0.7, and seven of nine at +1 within 0.6, but none of 13 deeper forms. With electrons kept at the defect, 39 levels moved by 0.05 eV (root mean square; 4% of that gap), and 81 formation energies by 0.06, but 20 others, in which more than five atoms move over 0.5 Å, by 0.18 (15%). At the same structures, 16 r²SCAN levels differed in VASP by 0.04 eV, and 40 formation energies by 0.07 (root mean squares; 3 and 5% of the gap). From each method's conduction edge, 29 levels lay on average 0.57 eV higher in r²SCAN than in the RPA with G₀W₀'s edge, and 0.40 higher in HSE06 (19 and 14% of G₀W₀'s gap). DD-PBE0's and HISS's differed from the RPA's by 2 and 5% of it (root mean squares), though their gaps are 17% wider. Those tests were made before the hydroxyl was searched at −1. With about twice the starts its energy stayed within 0.05 eV at 17 of 24 sites, fell at six, by up to 0.3 eV (about 25% of r²SCAN's gap), and rose at one, by 0.4. A site then also starts from the whole cell's other minima, which lowered about one in eight, by a median of 0.3 eV and up to 1.2. Others may be missed by as much. In cells eight times as large, 20 forms with two electrons trapped beside one H were relaxed again too. Five of the nine whose filled level lay over r²SCAN's conduction edge or within 0.3 eV of it gave them to the band, but none of 11 deeper ones. With their electrons kept, their levels moved by 0.05 eV (root mean square; 3% of r²SCAN's gap). With the hydroxyl, 13 r²SCAN levels differed in VASP by 0.02 eV (2% of the gap), and 11 lay on average 0.57 eV over the RPA's, HSE06's 0.36 over, DD-PBE0's 0.04 under and HISS's 0.06 over (19, 12, 1 and 2% of G₀W₀'s gap). The correction for images puts its whole charge at the H, which by a model of two point charges lowers its level by about 0.02 eV.", "lab_check": "We found no measured thermodynamic level or formation energy of this defect in an amorphous film, so those and their trends with composition are unchecked. r²SCAN and HSE06 make H a shallow donor in crystalline ZnO, In₂O₃ and β-Ga₂O₃, as H or muonium is observed to be, while DD-PBE0 and HISS put its (+1/−1) level 0.3 eV under β-Ga₂O₃'s conduction edge. In dense amorphous InGaZnO₄ each method makes the lowest H⁺ stabler than the lowest H⁻ up to the conduction edge, in all eight cells, and in HSE06 no neutral atom was stable at any of 58 sites, as measured carriers and muons imply. A hydroxyl beside two trapped electrons, which was searched after that check, is stabler than the cell's lowest H⁺ at the edge in one of them in DD-PBE0 and HISS, and in none in r²SCAN or HSE06. With no bar set, H⁻'s filled level there (at the 50 or so sites where it stood out from the valence band) was on average 27% shallower in HSE06 than a measured state that grows with H but may be OH's, and 3 to 6% deeper in HISS and DD-PBE0. Five of hydrogen's harmonic wavenumbers in crystalline ZnO and In₂O₃ were 5.3% from measured ones in r²SCAN (root mean square, with the stretches' anharmonicity taken out), which just misses our bar of 5%. HSE06's gap of amorphous InGaZnO₄ is 21% under measured ones, and DD-PBE0's and HISS's are 8 to 9% over.", "cell": {"name": "cell 7", "atoms": "In42 Ga14 Zn14 O98", "side_Å": 12.91, "film's_density_g/cm³": 6.27, "defects_per_cm³": "5e+20"}, "table_in_r²SCAN": {"columns": "the O and its metals; and at its lowest minimum, H's distances to that O and to the next in Å, the furthest move of an atom of the film in Å, and the energy. Energies are in eV, over the table's lowest.", "rows": ["70 In2Zn2 0.982 2.03 0.8 0.28", "71 In2Zn2 0.995 1.74 0.5 0.75", "72 In2Zn2 0.977 2.30 0.6 1.29", "73 In3Zn 1.036 1.43 0.4 1.22", "74 In3Zn 1.027 1.59 0.6 0.73", "75 In2Ga2 0.981 1.89 0.3 1.38", "76 InGa2Zn 1.010 1.55 0.9 1.33", "77 In3Zn 0.988 1.80 0.7 1.20", "78 In3 1.003 1.61 0.4 0.47", "79 InGaZn2 0.994 1.77 0.9 0.84", "80 In3Zn 0.979 1.98 0.8 0.77", "81 In3 0.977 2.17 1.0 0.18", "82 In3Zn 0.985 1.78 0.4 1.46", "83 In2GaZn 0.997 1.65 1.0 0.30", "84 In3 1.000 1.84 1.1 0.63", "85 In3GaZn 1.007 1.63 0.9 1.31", "86 In2GaZn 0.993 1.73 0.5 1.26", "87 In2Ga 0.982 1.97 0.7 0.32", "88 In2Ga 1.017 1.67 0.5 1.02", "89 In3 0.978 2.29 1.2 0.81", "90 In2Zn 0.987 1.86 1.6 0.00", "91 In2Ga 1.032 1.65 0.9 1.32", "92 In3Zn 1.001 1.76 0.9 1.14", "93 In2Ga 0.988 1.75 0.2 0.28", "94 In3Zn 0.981 1.85 0.8 0.99", "95 In4 0.977 2.13 0.9 0.80", "96 In2Ga 0.985 1.87 0.5 0.73", "97 InGaZn 0.982 2.09 0.4 0.57", "98 In2GaZn 0.977 1.95 0.4 0.49", "99 In2GaZn 0.998 1.60 0.4 0.88", "100 In3Zn 0.970 2.63 0.7 1.21", "101 InZn2 0.992 1.74 0.3 0.37", "102 InGa2 0.999 1.70 1.2 0.86", "103 In2GaZn 1.026 1.53 0.5 1.34", "104 In3Ga 0.976 2.02 1.0 0.81", "105 Ga3 0.981 1.78 0.3 1.44", "106 In4 0.983 1.93 0.7 0.78", "107 In4 0.975 2.15 1.0 0.42", "108 In2GaZn 0.974 2.32 0.3 0.92", "109 In2Zn 0.990 1.90 0.5 0.60", "110 In4 0.991 1.72 0.5 1.37", "111 In2GaZn 0.978 2.19 0.4 1.30", "112 In2Zn2 0.997 1.75 0.7 0.83", "113 In2Ga 1.024 1.57 0.4 0.50", "114 In3Ga 0.971 2.54 0.9 0.90", "115 In2GaZn 1.026 1.55 0.7 1.16", "116 In3Ga 1.027 1.52 0.7 1.39", "117 In2Ga 1.051 1.43 0.4 0.74", "118 In2Ga 0.987 1.83 0.6 0.66", "119 InGaZn 0.996 1.78 1.0 0.34", "120 In2Zn2 0.984 1.89 0.8 1.08", "121 InGaZn 0.992 1.82 0.4 0.81", "122 InGa2 1.001 1.69 0.3 0.43", "123 InGa2Zn 0.984 1.77 1.0 1.42", "124 In2Zn2 0.992 1.73 0.9 0.88", "125 In2Ga2 0.979 2.03 0.9 0.83", "126 InGaZn 0.974 2.25 1.0 0.62", "127 In3Ga 0.973 2.16 0.7 0.89", "128 InGaZn2 0.982 2.04 1.6 0.93", "129 In2Ga 1.030 1.55 1.0 0.49", "130 In3Zn 1.008 1.72 1.3 1.21", "131 In3 1.007 1.74 0.6 1.05", "132 In2Ga 0.976 2.06 0.2 1.12", "133 In3Zn 0.975 2.02 1.9 0.60", "134 InGaZn 0.984 1.94 0.8 0.28", "135 In2Ga 0.983 1.86 0.3 0.45", "136 In3 0.985 1.74 0.5 0.94", "137 In3Zn 1.017 1.50 0.5 1.12", "138 In3Zn 0.965 2.49 0.9 1.05", "139 In3Zn 1.000 1.59 0.4 1.21", "140 In4 1.012 1.75 1.0 1.39", "141 InGaZn2 0.981 1.82 0.6 0.80", "142 InGaZn 1.048 1.51 0.5 0.65", "143 In3Zn 1.017 1.57 0.5 1.03", "144 In4 0.979 2.10 0.9 0.48", "145 In4 0.978 1.96 0.4 1.64", "146 In3Ga 0.998 1.82 1.1 1.22", "147 In3Zn 0.992 1.92 0.7 1.17", "148 In3Ga 1.018 1.54 0.4 1.37", "149 InGa2 1.005 1.52 0.7 1.02", "150 In2Ga 1.050 1.43 0.4 0.74", "151 In4 0.980 1.87 0.9 1.23", "152 In2Ga 1.068 1.44 0.7 0.98", "153 In2GaZn 1.076 1.38 0.5 1.17", "154 In3 0.988 2.01 0.6 0.74", "155 In4 1.016 1.55 0.5 1.26", "156 In4 0.976 2.13 0.9 1.29", "157 In3 0.992 1.71 0.8 0.35", "158 In2Ga 1.013 1.60 0.3 0.94", "159 In4 0.971 2.31 0.8 1.28", "160 In3Ga 1.000 1.73 0.5 1.69", "161 In2GaZn 1.000 1.67 0.9 0.43", "162 In3Zn 0.979 1.84 0.9 0.53", "163 In3Ga 0.984 1.94 0.9 0.83", "165 In3Ga 0.977 1.78 0.8 0.68", "166 In2GaZn 1.017 1.57 1.1 1.19", "167 InGa3 1.013 1.57 0.8 1.12"], "mean_eV": 0.9, "standard_deviation_eV": 0.37, "mean_by_metals_eV": {"InGaZn": "0.54 at 6 sites", "In3": "0.65 at 8 sites", "In2Ga": "0.73 at 14 sites", "InGa2": "0.77 at 3 sites", "In2Zn2": "0.85 at 6 sites", "InGaZn2": "0.86 at 3 sites", "In2GaZn": "0.95 at 11 sites", "In3Zn": "1.04 at 16 sites", "In3Ga": "1.09 at 9 sites", "In4": "1.09 at 11 sites"}}, "O_on_which_no_minimum_was_kept": {"In3Zn": 1}, "cell's_gap_eV": {"r²SCAN": 1.14, "HSE06": 2.19, "DD-PBE0": 2.97, "HISS": 3.07, "HSE06, relaxed": 2.24}, "lowest_at_charge_+1": [{"site": "O 90 (In2Zn)", "its_metals_in_the_perfect_film_(and_how_many_O_each_has)": "Zn at 2.00 Å (4 O), In at 2.10 Å (5 O), In at 2.12 Å (6 O)", "hydrogen_is": "a hydroxyl", "hydrogen": [{"nearest_O_Å": 0.987, "next_O_Å": 1.86, "between_those_O_Å": 2.84, "nearest_O's_metals": "In at 2.11 Å (4 O), In at 2.16 Å (5 O)", "Bader_charge_e": 0.62}], "H's_wavenumbers_cm⁻¹": [3292, 1050, 839], "film's_change": {"furthest_move": "Zn by 1.57 Å", "move_over_0.5_Å": "1 Zn and 3 O", "bonds_broken": "1 In–O and 3 Zn–O", "bonds_made": "1 In–O, 1 Ga–O and 1 Zn–O"}, "atoms_within_3.5_Å_xyz": "H 0.00 0.00 0.00; O -0.36 -0.58 -0.71; O 0.48 1.27 1.27; In -2.38 0.00 -1.25; In 0.44 -0.52 -2.66; Zn -0.34 0.32 2.73; In -0.05 2.87 -0.26; O -2.07 2.01 -0.49; O 1.03 2.08 -1.84; Zn 2.47 0.90 1.45; O 1.20 -1.13 2.69", "formation_energy_eV": {"r²SCAN": -1.6, "HSE06": -1.45, "DD-PBE0": -1.13, "HISS": -1.12, "HSE06, relaxed": -1.41}}, {"site": "O 90 (In2Zn)", "its_metals_in_the_perfect_film_(and_how_many_O_each_has)": "Zn at 2.00 Å (4 O), In at 2.10 Å (5 O), In at 2.12 Å (6 O)", "hydrogen_is": "a hydroxyl", "hydrogen": [{"nearest_O_Å": 0.983, "next_O_Å": 1.92, "between_those_O_Å": 2.89, "nearest_O's_metals": "In at 2.13 Å (5 O), In at 2.16 Å (5 O)", "Bader_charge_e": 0.61}], "H's_wavenumbers_cm⁻¹": [3376, 1024, 817], "film's_change": {"furthest_move": "Zn by 1.60 Å", "move_over_0.5_Å": "1 Zn, 2 O and 1 In", "bonds_broken": "2 In–O and 3 Zn–O", "bonds_made": "2 In–O, 1 Ga–O and 1 Zn–O"}, "atoms_within_3.5_Å_xyz": "H 0.00 0.00 0.00; O -0.33 -0.57 -0.73; O 0.51 1.34 1.26; In -2.32 0.00 -1.34; In 0.57 -0.28 -2.64; Zn -0.28 0.39 2.72; In 0.06 2.87 -0.30; O -2.00 2.04 -0.52; O 1.06 1.96 -1.89; Zn 2.50 0.87 1.46; O 1.32 -1.06 2.60", "formation_energy_eV": {"r²SCAN": -1.59, "HSE06": -1.46, "DD-PBE0": -1.14, "HISS": -1.16, "HSE06, relaxed": -1.42}}], "lowest_H⁻_at_charge_−1,_from_160_starts": [{"hydrogen_is": "H on metal", "hydrogen": [{"nearest_O_Å": 2.478, "its_metals": "In at 1.87 Å (5 O), In at 1.94 Å (4 O)", "Bader_charge_e": -0.43}], "H's_wavenumbers_cm⁻¹": [1428, 1078, 609], "film's_change": {"furthest_move": "In by 0.40 Å", "bonds_broken": "1 In–O"}, "atoms_within_3.5_Å_xyz": "H 0.00 0.00 0.00; In 0.77 -1.65 -0.43; In -1.12 0.80 -1.36; O -2.32 0.78 0.39; O 2.07 -0.93 1.15; O -0.41 -0.97 -2.40; O 2.30 1.38 -0.37; O 0.55 1.82 -2.16; O -0.93 -2.87 -0.09; Zn -1.93 1.26 2.26; Ga 1.24 3.00 -0.80; O 2.33 -1.35 -2.00; In 1.21 -0.81 3.09; Ga 2.98 0.40 -1.77", "formation_energy_eV": {"r²SCAN": 1.05, "HSE06": 0.88, "DD-PBE0": 0.53, "HISS": 0.42, "HSE06, relaxed": 0.85}}, {"hydrogen_is": "H on metal", "hydrogen": [{"nearest_O_Å": 2.49, "its_metals": "In at 1.87 Å (4 O), Zn at 1.90 Å (4 O)", "Bader_charge_e": -0.46}], "H's_wavenumbers_cm⁻¹": [1353, 860, 690], "film's_change": {"furthest_move": "In by 0.87 Å", "move_over_0.5_Å": "1 In", "bonds_broken": "3 In–O and 1 Ga–O", "bonds_made": "1 Ga–O"}, "atoms_within_3.5_Å_xyz": "H 0.00 0.00 0.00; In -0.90 -1.62 -0.29; Zn 0.12 0.71 1.76; Ga 0.91 -0.16 -2.31; O 2.04 0.78 -1.20; O -0.59 -1.71 1.80; In 0.81 2.49 -0.69; O -2.58 -0.49 -0.77; O 2.28 -0.34 1.48; O -0.30 1.44 -2.34; O -1.95 1.07 1.73; O 0.97 2.42 1.32; O 1.82 -1.94 -1.39; O -0.54 -1.35 -2.64; Ga 2.95 -0.67 -0.30; In -2.37 1.39 -2.04; In 1.49 -2.10 2.31", "formation_energy_eV": {"r²SCAN": 1.35, "HSE06": 1.15, "DD-PBE0": 0.8, "HISS": 0.73, "HSE06, relaxed": 1.12}}], "level_(+1/−1)_with_H⁻_alone_at_−1,_from_the_conduction_edge_eV": {"r²SCAN": 1.32, "HSE06": 1.17, "DD-PBE0": 0.83, "HISS": 0.79, "HSE06, relaxed": 1.14}, "methods_agree_on_its_sign": true, "lowest_hydroxyls_beside_two_trapped_electrons_at_charge_−1,_from_389_starts": [{"hydrogen_is": "a hydroxyl", "hydrogen": [{"nearest_O_Å": 0.973, "next_O_Å": 2.71, "between_those_O_Å": 2.77, "nearest_O's_metals": "Zn at 2.12 Å (4 O), Zn at 2.16 Å (5 O), In at 2.17 Å (5 O)", "Bader_charge_e": 0.54}], "trapped_electrons": {"of_the_highest_filled_level": "In with 3 O has 31% (and gains 0.88 e)"}, "H's_wavenumbers_cm⁻¹": [3572, 873, 642], "film's_change": {"furthest_move": "O by 1.33 Å", "move_over_0.5_Å": "3 O and 1 Zn", "bonds_broken": "3 In–O and 1 Zn–O", "bonds_made": "1 In–O and 1 Zn–O"}, "atoms_within_3.5_Å_xyz": "H 0.00 0.00 0.00; O -0.77 0.46 0.38; Zn -0.02 1.53 2.05; In 1.18 0.74 -2.24; In -1.81 1.51 -1.22; Zn -2.41 -0.91 0.75; O -0.96 -2.09 1.44; O 1.72 0.39 2.59; Ga 0.30 -3.17 0.60; O 1.22 -2.86 -0.96; In 0.23 -1.18 3.05; O -0.88 0.87 -3.06; O 1.05 2.89 1.28; O 1.67 -2.33 1.92", "formation_energy_eV": {"r²SCAN": 0.33, "HSE06": 0.15, "DD-PBE0": -0.17, "HISS": -0.13, "HSE06, relaxed": 0.13}, "notes": ["Here, in r²SCAN, the highest filled level lies over the conduction edge or within 0.3 eV of it, so in a larger cell the band may take its electrons."]}, {"hydrogen_is": "a hydroxyl", "hydrogen": [{"nearest_O_Å": 0.984, "next_O_Å": 1.88, "between_those_O_Å": 2.81, "nearest_O's_metals": "In at 2.11 Å (5 O), In at 2.23 Å (6 O)", "Bader_charge_e": 0.61}], "trapped_electrons": {"of_the_highest_filled_level": "In with 4 O has 20% (and gains 0.64 e), In with 5 O has 10% (and gains 0.29 e)", "closest_of_those_metals": "In–In at 3.01 Å, against 3.58 in the perfect film"}, "H's_wavenumbers_cm⁻¹": [3368, 1020, 803], "film's_change": {"furthest_move": "O by 2.38 Å", "move_over_0.5_Å": "4 O and 1 Zn", "bonds_broken": "3 In–O, 1 Ga–O and 3 Zn–O", "bonds_made": "2 In–O and 3 Zn–O"}, "atoms_within_3.5_Å_xyz": "H 0.00 0.00 0.00; O 0.86 0.19 -0.43; O -1.80 0.30 0.45; In 0.34 1.09 -2.27; In 2.08 -1.60 -0.99; Zn -1.39 1.52 1.97; O 0.49 -2.93 -0.61; O 1.23 0.46 2.94; O 0.03 2.76 1.67; O 1.01 -0.89 -3.00; O -1.67 -2.21 1.86; In -2.88 1.39 -0.97; Zn -3.02 -1.09 1.02; O 0.97 -2.30 2.27; Ga -0.42 -3.21 0.96; O -1.64 1.06 -2.77; Zn 2.05 2.10 1.90", "formation_energy_eV": {"r²SCAN": 0.54, "HSE06": 0.49, "DD-PBE0": 0.18, "HISS": 0.47, "HSE06, relaxed": 0.43}, "notes": ["Here, in r²SCAN and HSE06, the highest filled level lies over the conduction edge or within 0.3 eV of it, so in a larger cell the band may take its electrons.", "The film doesn't go back once this form is undone, but in r²SCAN stays 1.50 eV over where it began, which could hide a gain of its own."]}, {"hydrogen_is": "a hydroxyl", "hydrogen": [{"nearest_O_Å": 1.021, "next_O_Å": 1.54, "between_those_O_Å": 2.52, "nearest_O's_metals": "Ga at 1.86 Å (4 O), Zn at 1.99 Å (4 O)", "Bader_charge_e": 0.62}], "trapped_electrons": {"of_the_highest_filled_level": "In with 4 O has 20% (and gains 0.58 e), In with 3 O has 18% (and gains 0.52 e)", "closest_of_those_metals": "In–In at 2.75 Å, against 3.23 in the perfect film"}, "H's_wavenumbers_cm⁻¹": [2635, 1227, 1104], "film's_change": {"furthest_move": "O by 2.19 Å", "move_over_0.5_Å": "4 O and 1 Ga", "bonds_broken": "3 In–O and 1 Zn–O", "bonds_made": "1 In–O and 1 Zn–O"}, "atoms_within_3.5_Å_xyz": "H 0.00 0.00 0.00; O -0.61 0.58 0.58; O 1.08 -0.37 -1.04; Zn -0.12 2.12 -0.58; Ga 0.03 0.84 2.31; O -1.01 -2.13 -1.45; In 2.76 0.32 0.08; In -1.78 -2.12 0.50; Ga 0.48 0.17 -2.81; O -0.69 1.55 -2.33; O 1.93 0.84 2.10; O 1.89 2.35 -0.38; In 1.03 -2.52 -1.56; In 0.60 -2.83 1.66; O 2.78 -1.78 0.80; O -3.32 -0.67 0.67", "formation_energy_eV": {"r²SCAN": 0.6, "HSE06": 0.33, "DD-PBE0": -0.01, "HISS": 0.0, "HSE06, relaxed": 0.29}, "notes": ["Here, in r²SCAN, the highest filled level lies over the conduction edge or within 0.3 eV of it, so in a larger cell the band may take its electrons.", "The film doesn't go back once this form is undone, but in r²SCAN stays 1.81 eV over where it began, which could hide a gain of its own."]}], "that_level_with_the_lower_of_H⁻_and_a_hydroxyl_beside_two_trapped_electrons_eV": {"r²SCAN": 0.97, "HSE06": 0.81, "DD-PBE0": 0.48, "HISS": 0.51, "HSE06, relaxed": 0.78}, "methods_agree_on_that_one's_sign": true, "note_on_it": "In r²SCAN it rests on a shallow trap, whose electrons the band may take in a larger cell.", "notes": ["The defect was undone at 56 minima of charge +1, and the film gained under 0.05 eV at each."], "run_times": ["rough r²SCAN relaxations of a search, in our DFT code, 56 runs (168 to 169 atoms): 50 to 667 s each on 8 vCPUs (AMD EPYC, Intel Xeon).", "r²SCAN single points at the search's sites, with the search for lower states, in our DFT code (169 atoms): 91 s on one H100.", "r²SCAN single points at the search's sites, with the search for lower states, in our DFT code, 4 runs (169 atoms): 17 to 109 s each on one H200.", "rough r²SCAN relaxations of a search, in our DFT code, 21 runs (169 atoms): 20 to 62 s each on one H200.", "r²SCAN relaxation and single point, in our DFT code, 6 runs (168 to 169 atoms): 13 to 18 s each on one H200.", "single points in HSE06, DD-PBE0, HISS, with the search for lower states, in our DFT code, 18 runs (168 to 169 atoms): 39 to 70 s each on one H200.", "HSE06 relaxation and single point, in our DFT code, 5 runs (168 to 169 atoms): 22 to 38 s each on one H200.", "HSE06 relaxation and single point, in our DFT code, 4 runs (169 atoms): 25 to 31 s each on one H100.", "single points in r²SCAN, HSE06, DD-PBE0, HISS, with the search for lower states, in our DFT code (168 atoms): 127 s on one H200.", "single points in HSE06, with the search for lower states, in our DFT code (168 atoms): 43 s on one H200.", "the whole cell's rough r²SCAN force constants, by finite differences, in our DFT code, 15 runs (169 atoms): 134 to 173 s each on one H200.", "r²SCAN saddle search and single point, in our DFT code, 12 runs (169 atoms): 14 to 19 s each on one H200.", "HSE06 saddle search and single point, in our DFT code, 11 runs (169 atoms): 28 to 56 s each on one H200.", "the molecule H₂ in each method, in our DFT code (2 atoms): 46 s on one H200.", "r²SCAN saddle search and single point, in our DFT code, 3 runs (169 atoms): 189 to 429 s each on 8 vCPUs (AMD EPYC, Intel Xeon).", "single points in HSE06, DD-PBE0, HISS, with the search for lower states, in our DFT code, 6 runs (169 atoms): 41 to 58 s each on one H100.", "HSE06 saddle search and single point, in our DFT code, 3 runs (169 atoms): 31 to 37 s each on one H100.", "the whole cell's rough r²SCAN force constants, by finite differences, in our DFT code, 3 runs (169 atoms): 148 to 174 s each on one H100.", "r²SCAN force constants by finite differences, in our DFT code, 5 runs (169 atoms): 11 to 24 s each on one H200.", "rough r²SCAN relaxations of a search, in our DFT code, 103 runs (168 to 169 atoms): 151 to 2,542 s each on 4 vCPUs (AMD EPYC, Intel Xeon).", "r²SCAN relaxation and single point, in our DFT code, 5 runs (168 to 169 atoms): 194 to 485 s each on 8 vCPUs (AMD EPYC, Intel Xeon).", "r²SCAN force constants by finite differences, in our DFT code, 3 runs (169 atoms): 335 to 1,364 s each on 8 vCPUs (AMD EPYC, Intel Xeon)."]}